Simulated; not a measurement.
{"formula": "TlSe", "space_group": "I4/mcm", "property": "phonon spectrum", "method": {"name": "harmonic phonons by finite displacements in r²SCAN+rVV10", "program": "The DFT code for the forces and phonopy 4.13 for the interpolation, with our own scripts for the force constants and sums", "known_error": "In our tests of r²SCAN on insulators without moments, the highest optical frequency at Γ, without any longitudinal shift, was typically 1.3% from the measured one (91 crystals) and the entropy at 298 K 1.2% (62), with nine in ten within about 6 and 4%, but one soft polar mode was 30% too low."}, "notes": ["The force constants are from frozen waves at 4 distinct wavevectors, on a superlattice that is at least 13 Å across. The softest waves were calculated again with more k-points.", "The band gap in r²SCAN+rVV10 is too small for Born charges, so the LO–TO splitting is left out near Γ, and the top of each band of modes may be too low. So may the highest frequency, and any gap between the bands may be too wide or not be real.", "The sums over the modes are given whether or not the crystal survives to each temperature, and leave out anharmonicity and thermal expansion.", "An instability between the calculated wavevectors could be missed, as could a weak one to a uniform strain.", "The Debye temperature is that of a Debye spectrum with the same mean frequency, and can lie far from the usual one, which rests on the sound waves.", "The dispersion's lines are in the reciprocal axes of the conventional cell, and run from Γ up to the wave that doubles the primitive cell. A point with * is interpolated, which is least sure for the lowest branches, and can make a real mode imaginary. Without the LO–TO splitting, its longitudinal modes may be too low at ζ = 0, and any interpolated point is less sure.", "Wavevectors q are in the reciprocal axes of the conventional cell.", "The vibrations are calculated without spin–orbit coupling, which can shift them with such heavy atoms."], "caution": "Some of these results are doubtful; see the notes after them.", "values": {"has_imaginary_modes": false, "highest_frequency_cm-1": 197, "optical_frequencies_at_gamma_cm-1": [20, 28, 28, 37, 39, 39, 47, 47, 80, 83, 83, 90, 94, 132, 136, 139, 139, 160, 163, 163, 197], "frequencies_at_zone_boundary_cm-1": {"q = (1/2, 1/2, 0)": [13, 29, 32, 33, 34, 35, 40, 42, 44, 54, 57, 80, 82, 94, 96, 96, 134, 139, 140, 148, 160, 162, 180, 193], "q = (0, 0, 1)": [15, 21, 21, 28, 28, 38, 45, 45, 60, 60, 62, 71, 91, 91, 98, 100, 140, 140, 142, 146, 163, 172, 172, 187], "q = (1/2, 0, 1/2)": [24, 24, 35, 35, 40, 40, 48, 48, 51, 51, 67, 67, 82, 82, 86, 86, 142, 142, 144, 144, 169, 169, 179, 179]}, "dispersion_cm-1": {"(ζ, 0, 0)": {"ζ = 0": [0, 0, 0, 20, 28, 28, 37, 39, 39, 47, 47, 80, 83, 83, 90, 94, 132, 136, 139, 139, 160, 163, 163, 197], "ζ = 1/4*": [10, 10, 24, 25, 29, 31, 36, 40, 41, 46, 51, 81, 84, 86, 91, 95, 135, 135, 140, 141, 159, 165, 166, 196], "ζ = 1/2*": [11, 19, 26, 31, 33, 40, 40, 41, 45, 51, 58, 80, 86, 89, 95, 96, 136, 138, 142, 143, 160, 168, 170, 193], "ζ = 3/4*": [14, 24, 25, 27, 33, 33, 44, 46, 56, 58, 61, 75, 90, 91, 97, 99, 138, 139, 143, 145, 162, 171, 172, 189], "ζ = 1": [15, 21, 21, 28, 28, 38, 45, 45, 60, 60, 62, 71, 91, 91, 98, 100, 140, 140, 142, 146, 163, 172, 172, 187]}, "(ζ, ζ, 0)": {"ζ = 0": [0, 0, 0, 20, 28, 28, 37, 39, 39, 47, 47, 80, 83, 83, 90, 94, 132, 136, 139, 139, 160, 163, 163, 197], "ζ = 1/8*": [8, 9, 17, 22, 29, 29, 38, 39, 39, 46, 49, 81, 83, 85, 90, 94, 134, 135, 140, 141, 160, 162, 166, 197], "ζ = 1/4*": [10, 17, 29, 30, 31, 31, 36, 40, 43, 46, 54, 81, 82, 90, 92, 95, 135, 136, 139, 144, 160, 161, 172, 195], "ζ = 3/8*": [12, 26, 30, 33, 34, 38, 39, 40, 42, 52, 57, 80, 82, 93, 94, 96, 135, 137, 139, 147, 160, 161, 178, 194], "ζ = 1/2": [13, 29, 32, 33, 34, 35, 40, 42, 44, 54, 57, 80, 82, 94, 96, 96, 134, 139, 140, 148, 160, 162, 180, 193]}, "(0, 0, ζ)": {"ζ = 0": [0, 0, 0, 20, 28, 28, 37, 39, 39, 47, 47, 80, 83, 83, 90, 94, 132, 136, 139, 139, 160, 163, 163, 197], "ζ = 1/4*": [2, 2, 30, 30, 30, 36, 42, 42, 45, 48, 48, 78, 83, 83, 85, 87, 134, 140, 140, 141, 164, 164, 167, 193], "ζ = 1/2*": [7, 7, 33, 33, 43, 43, 46, 48, 55, 55, 66, 67, 81, 83, 84, 84, 138, 142, 142, 147, 167, 167, 179, 181], "ζ = 3/4*": [15, 15, 29, 31, 31, 45, 45, 49, 59, 59, 59, 74, 88, 88, 90, 93, 141, 141, 141, 147, 168, 170, 170, 186], "ζ = 1": [15, 21, 21, 28, 28, 38, 45, 45, 60, 60, 62, 71, 91, 91, 98, 100, 140, 140, 142, 146, 163, 172, 172, 187]}}, "density_of_states": {"bin_width_cm-1": 10, "percent_of_modes": [0, 3, 7, 14, 11, 9, 1, 3, 12, 5, 0, 0, 0, 5, 12, 0, 8, 5, 2, 2]}, "mean_frequency_cm-1": 88, "mean_frequency_by_element_cm-1": {"Tl": 58, "Se": 117}, "debye_temperature_of_the_mean_frequency_K": 169, "widest_gap_cm-1": 32, "branch_groups": [{"branches": 16, "range_cm-1": [0, 100], "kinetic_energy_percent": {"Tl": 65, "Se": 35}}, {"branches": 4, "range_cm-1": [132, 148], "kinetic_energy_percent": {"Se": 83, "Tl": 17}}, {"branches": 4, "range_cm-1": [159, 197], "kinetic_energy_percent": {"Se": 77, "Tl": 23}}], "zero_point_energy_meV_per_atom": 16.4, "vibrational_free_energy_meV_per_atom": {"50 K": 13, "100 K": 3, "200 K": -34, "298 K": -82, "600 K": -276, "1000 K": -592}, "vibrational_entropy_J_per_K_mol_atoms": {"50 K": 13.8, "100 K": 26.7, "200 K": 42.5, "298 K": 52.1, "600 K": 69.4, "1000 K": 82.1}, "isochoric_heat_capacity_J_per_K_mol_atoms": {"50 K": 15.4, "100 K": 21.2, "200 K": 23.9, "298 K": 24.4, "600 K": 24.8, "1000 K": 24.9}, "isochoric_specific_heat_at_298_K_J_per_g_K": 0.173, "mean_on_site_force_constant_N_per_m": {"Tl": 65, "Se": 74}, "rms_displacement_along_one_axis_at_298_K_Å": {"Tl": 0.193, "Se": 0.156}, "rms_displacement_along_one_axis_at_0_K_Å": {"Tl": 0.046, "Se": 0.049}, "rms_displacement_by_axis_at_298_K_Å": {"Tl": {"c": 0.162, "perpendicular to c": 0.207}, "Se": {"c": 0.138, "perpendicular to c": 0.164}}}, "measured": ["Measured: Debye temperature 180 K (tetragonal).", "Measured: heat capacity 50.1 J/(mol K) (α, 298.15 K, weighted average of two measurements).", "Measured: heat capacity 50.1 J/(mol K), or 25.05 J/(K·mol of atoms) (α, 298.15 K).", "Measured: standard entropy 102.6 J/(mol K), or 51.3 J/(K·mol of atoms) (298 K).", "Measured: standard entropy 51.5 J/(K·mol of atoms) (α, 298.15 K).", "Measured: standard entropy 103 J/(mol K), or 51.5 J/(K·mol of atoms) (α, 298.15 K, weighted average of two third-law values)."], "structure": {"cell": {"a": 8.022, "c": 7.028}, "sites": [["Tl", "4a", 0, 0, 0.25], ["Tl", "4b", 0, 0.5, 0.25], ["Se", "8h", 0.1802, 0.6802, 0]], "relaxed_in": "r²SCAN+rVV10", "starting_structure": "a measured one from the Crystallography Open Database"}, "ground_state": {"method": "r²SCAN+rVV10", "program": "dft", "energy_above_hull_meV_per_atom": 0, "magnetic_order": "none"}, "notes_on_the_results": {"notes": ["With so small a gap the electrons are smeared by 0.15 eV, as a metal's are, which can put some of them across it.", "The zone's boundary is listed only where a wave doubles the cell. The softest mode there has 99% of its kinetic energy on Tl, and moves the atoms mostly along c. Tl moves furthest.", "The remaining notes are on the crystal's structure and ground state.", "Learned potentials relaxed some other structures of this formula and put them higher, and DFT didn't calculate them, so one may still be lower.", "In r²SCAN+rVV10, a gap as narrow as this crystal's is often half the real one, or less."]}, "run_times": {"this_property": ["r²SCAN+rVV10 single point (8 atoms, 360 k-points): 22 s on 4 vCPUs (AMD EPYC).", "r²SCAN+rVV10 single point, 27 runs: from 11 s (8 atoms, 864 k-points) to 1.7 min (16 atoms, 432 k-points) on 16 vCPUs (AMD EPYC), summing to 22 min.", "phonopy, phonon spectrum and thermal properties from given force constants (8 atoms): 2 s on 4 vCPUs (Intel Xeon).", "phonopy, phonon density of states from given force constants (8 atoms): 1 s on 4 vCPUs (Intel Xeon).", "phonopy, phonon dispersion from given force constants (8 atoms): 1 s on 4 vCPUs (Intel Xeon).", "Together these used 5.9 vCPU-hours."]}}